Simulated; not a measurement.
{"formula": "La2Pt6GaSi", "space_group": "Pmmn", "property": "electric field gradients and quadrupole couplings", "method": {"name": "r²SCAN", "program": "dft", "known_error": "These runs use's own PAW data, which differ from the ground state's."}, "notes": ["The gradients are for atoms at rest. Vzz is the tensor's principal value of largest size. A coupling is the size of eQVzz/h, for the isotope's tabulated quadrupole moment Q (Stone, IAEA, INDC(NDS)-0833, 2021). A site's number counts its element's sites in the structure's order.", "Spin–orbit coupling is left out, which can move the gradients at and beside Pt. In our tests it moved some heavy elements' by next to nothing, and Bi's in Bi₂Se₃ by over half."], "caution": "Some of these results are doubtful; see the notes after them.", "values": {"sites": {"La": {"Vzz_1e21_V_per_m2": 1.44, "asymmetry": 0.51, "isotope": "139La", "quadrupole_coupling_size_MHz": 7.15, "highest_NQR_line_MHz": 1.49}, "Pt1": {"Vzz_1e21_V_per_m2": -26.2, "asymmetry": 0.64, "Vzz_axis": "along b"}, "Pt2": {"Vzz_1e21_V_per_m2": -37.3, "asymmetry": 0.94, "Vzz_axis": "at 35° to its shortest bond (to Si)"}, "Pt3": {"Vzz_1e21_V_per_m2": 18.8, "asymmetry": 0.08, "Vzz_axis": "at 52° to its shortest bond (to Si)"}, "Ga": {"Vzz_1e21_V_per_m2": -6.4, "asymmetry": 0.1, "isotope": "69Ga", "quadrupole_coupling_size_MHz": 26.5, "highest_NQR_line_MHz": 13.3}, "Si": {"Vzz_1e21_V_per_m2": -1.89, "asymmetry": 0.1}}}, "structure": {"origin_choice": 2, "cell": {"a": 5.557, "b": 8.691, "c": 8.251}, "sites": [["La", "4e", 0.25, 0.5049, 0.224], ["Pt", "4e", 0.25, 0.5009, 0.6087], ["Pt", "4f", 0, 0.25, 0.0204], ["Pt", "4f", 0.0016, 0.25, 0.502], ["Ga", "2a", 0.25, 0.25, 0.7679], ["Si", "2b", 0.25, 0.75, 0.7443]], "relaxed_in": "r²SCAN", "starting_structure": "a calculated one from the Alexandria database"}, "ground_state": {"method": "r²SCAN", "program": "dft", "energy_above_hull_meV_per_atom": 28, "magnetic_order": "none"}, "notes_on_the_results": {"notes": ["By Löwdin's projections in the DFT code, Pt1's d orbitals hold 8.99 electrons, and dxy + dx²−y² − (dxz + dyz)/2 − dz² is +0.16, with z along the axis of Vzz; Pt2's d orbitals hold 9.06 electrons, and dxy + dx²−y² − (dxz + dyz)/2 − dz² is +0.14, with z along the axis of Vzz; Pt3's d orbitals hold 9.00 electrons, and dxy + dx²−y² − (dxz + dyz)/2 − dz² is −0.11, with z along the axis of Vzz. These counts move charge from anions to cations, so they compare only between sites with like neighbours, and to about 0.03 electron. A positive imbalance makes Vzz more positive, but uneven p orbitals, which aren't counted, often outweigh it.", "The gradient at Pt1, Pt2 and Pt3 is what is left of large parts that cancel.", "At La, Ga and Si, a coarser mesh of k-points may change the gradient by up to a quarter, or by 0.04 × 10²¹ V/m² where it is small.", "We haven't compared a gradient at Pt1, Pt2 and Pt3 with measurement, so the known error doesn't cover it.", "Where the asymmetry is near 1, Vzz's sign and axis say little."]}, "run_times": {"this_property": ["r²SCAN single point with electric field gradients (20 atoms, 480 k-points): 5.6 min on 4 vCPUs (Intel Xeon).", "r²SCAN single point with electric field gradients on a coarser k-mesh as a check (20 atoms, 250 k-points): 1.7 min on 4 vCPUs (Intel Xeon).", "r²SCAN single point (20 atoms, 250 k-points): 53 s on 16 vCPUs (Intel Xeon).", "Together these used 43 vCPU-minutes."]}}